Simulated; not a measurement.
{"material": "amorphous Ga₀.₆Si₀.₄O₁.₇ on 4H-SiC", "family": "amorphous insulators on GaN and silicon carbide", "design": {"channel": "4H-SiC", "host": "Ga", "guest": "Si", "share": 0.4, "nitrogen": 0}, "what": "one periodic stack of amorphous Ga₀.₆Si₀.₄O₁.₇ and 4H-SiC(0001), with two interfaces", "formula": "Ga24C120H24O80Si136", "method": "Quenched from the melt with the learned potential PET-MAD, and partly relaxed in r²SCAN with the channel's inner planes held. The barriers use this stack's line-up, HSE06 edges for the channel, and dielectric-dependent PBE0 edges for the vibrating glass. The channel is two mirrored halves, whose backs are capped with hydrogen and face each other across a gap.", "check_against_measurements": {"summary": "Barriers for holes were compared with 18 photoemission values from three groups, mostly of simple oxides on GaN. A change of insulator within one group's values was 0.63 eV off, against 1.03 eV for predicting no change, but among the metal oxides alone it was hardly better than predicting no change. Barriers for electrons failed the same check (1.6 eV off, no better than no change), and oxynitrides, the interface's own dipole and the other properties are unchecked.", "properties": {"barrier for holes": {"bar": "missed, with an error in a change of 0.63 eV, where 0.5 was allowed and predicting no change gives 1.03", "least_change_taken_as_resolved": "0.65 eV"}}, "failed": {"barrier for electrons": "an error in a change of 1.63 eV, against a bar of 0.50 and 1.60 for predicting no change"}}, "known_limit": "Against 12 measured cases on GaN and SiC, ten of this method's conduction edges were within about 0.8 eV, as often high as low. MgO's was about 3 eV too low, and that of an oxide of Al and Ti 1.5 eV too high. So a change in the barrier for electrons between insulators was no better than predicting none.", "caveats": ["By our own rule, a cell is partly crystallised if its cations' strongest Bragg peak is over half a perfect crystal's. Glassy ones have 0.15 to 0.4 of it, and some lie between.", "The hybrid's gaps of these glasses can miss those of real films by about 2 eV either way. Silica's is 9.9 eV against a measured 8.9 (Afanas'ev and Stesmans, 2000), and MgO's barriers on GaN are 2.3 eV for holes and 0.1 for electrons, against a measured 1.2 and 2.8 (Supardan and colleagues, 2019)."], "quench_ps": 13.8, "partly_crystallised": false, "strongest_bragg_peak_of_the_cations": 0.226, "barriers_ev": {"electrons": -0.431, "holes": 3.68}, "r2scan_gap_at_one_k_point_ev": 1.358, "largest_force_left_ev_angstrom": 0.16, "structure_from_learned_potential": {"lattice_angstrom": [[9.228, 5.328, 0.0], [-9.228, 5.328, 0.0], [0.0, 0.0, 47.029]], "sites_fractional": [["Si", 0.0009, 0.5042, 0.5821], ["Si", 0.1645, 0.8336, 0.5833], ["Si", 0.9973, 0.0034, 0.5828], ["Si", 0.1666, 0.3398, 0.5831], ["Si", 0.3413, 0.6741, 0.5842], ["Si", 0.3349, 0.171, 0.5826], ["Si", 0.5, 0.4985, 0.584], ["Si", 0.6698, 0.8386, 0.582], ["Si", 0.5018, 0.0033, 0.5818], ["Si", 0.6681, 0.335, 0.5824], ["Si", 0.8333, 0.6683, 0.5819], ["Si", 0.8325, 0.1681, 0.5811], ["C", 0.1716, 0.6703, 0.5699], ["C", 0.3313, 0.0012, 0.5701], ["C", 0.1669, 0.1706, 0.5705], ["C", 0.3357, 0.5049, 0.5703], ["C", 0.5025, 0.8369, 0.5693], ["C", 0.5007, 0.3349, 0.5688], ["C", 0.6658, 0.6679, 0.5703], ["C", 0.8342, 0.0025, 0.5676], ["C", 0.6671, 0.1689, 0.5683], ["C", 0.8337, 0.502, 0.5687], ["C", 0.0004, 0.8371, 0.5694], ["C", 0.9997, 0.337, 0.5694], ["Si", 0.1681, 0.6674, 0.5295], ["Si", 0.3325, 0.0, 0.5295], ["Si", 0.1667, 0.1673, 0.5297], ["Si", 0.3338, 0.5011, 0.5298], ["Si", 0.5002, 0.8336, 0.5292], ["Si", 0.5, 0.3337, 0.5292], ["Si", 0.6663, 0.6665, 0.5296], ["Si", 0.8334, 0.0001, 0.5285], ["Si", 0.6666, 0.167, 0.5288], ["Si", 0.8331, 0.5, 0.529], ["Si", 0.0002, 0.8342, 0.5293], ["Si", 1.0, 0.3342, 0.5292], ["C", 0.1667, 0.5, 0.5159], ["C", 0.3333, 0.8333, 0.5159], ["C", 0.1667, 1.0, 0.5159], ["C", 0.3333, 0.3333, 0.5159], ["C", 0.5, 0.6667, 0.5159], ["C", 0.5, 0.1667, 0.5159], ["C", 0.6667, 0.5, 0.5159], ["C", 0.8333, 0.8333, 0.5159], ["C", 0.6667, 1.0, 0.5159], ["C", 0.8333, 0.3333, 0.5159], ["C", 0.0, 0.6667, 0.5159], ["C", 0.0, 0.1667, 0.5159], ["Si", 0.1667, 0.5, 0.4756], ["Si", 0.3333, 0.8333, 0.4756], ["Si", 0.1667, 1.0, 0.4756], ["Si", 0.3333, 0.3333, 0.4756], ["Si", 0.5, 0.6667, 0.4756], ["Si", 0.5, 0.1667, 0.4756], ["Si", 0.6667, 0.5, 0.4756], ["Si", 0.8333, 0.8333, 0.4756], ["Si", 0.6667, 1.0, 0.4756], ["Si", 0.8333, 0.3333, 0.4756], ["Si", 0.0, 0.6667, 0.4756], ["Si", 0.0, 0.1667, 0.4756], ["C", 0.1667, 0.6667, 0.4622], ["C", 0.3333, 0.0, 0.4622], ["C", 0.1667, 0.1667, 0.4622], ["C", 0.3333, 0.5, 0.4622], ["C", 0.5, 0.8333, 0.4622], ["C", 0.5, 0.3333, 0.4622], ["C", 0.6667, 0.6667, 0.4622], ["C", 0.8333, 0.0, 0.4622], ["C", 0.6667, 0.1667, 0.4622], ["C", 0.8333, 0.5, 0.4622], ["C", 0.0, 0.8333, 0.4622], ["C", 0.0, 0.3333, 0.4622], ["Si", 0.1667, 0.6667, 0.4221], ["Si", 0.3333, 0.0, 0.4221], ["Si", 0.1667, 0.1667, 0.4221], ["Si", 0.3333, 0.5, 0.4221], ["Si", 0.5, 0.8333, 0.4221], ["Si", 0.5, 0.3333, 0.4221], ["Si", 0.6667, 0.6667, 0.4221], ["Si", 0.8333, 0.0, 0.4221], ["Si", 0.6667, 0.1667, 0.4221], ["Si", 0.8333, 0.5, 0.4221], ["Si", 0.0, 0.8333, 0.4221], ["Si", 0.0, 0.3333, 0.4221], ["C", 1.0, 0.5, 0.4088], ["C", 0.1667, 0.8333, 0.4088], ["C", 0.0, 0.0, 0.4088], ["C", 0.1667, 0.3333, 0.4088], ["C", 0.3333, 0.6667, 0.4088], ["C", 0.3333, 0.1667, 0.4088], ["C", 0.5, 0.5, 0.4088], ["C", 0.6667, 0.8333, 0.4088], ["C", 0.5, 1.0, 0.4088], ["C", 0.6667, 0.3333, 0.4088], ["C", 0.8333, 0.6667, 0.4088], ["C", 0.8333, 0.1667, 0.4088], ["Si", 1.0, 0.5, 0.3686], ["Si", 0.1667, 0.8333, 0.3686], ["Si", 0.0, 0.0, 0.3686], ["Si", 0.1667, 0.3333, 0.3686], ["Si", 0.3333, 0.6667, 0.3686], ["Si", 0.3333, 0.1667, 0.3686], ["Si", 0.5, 0.5, 0.3686], ["Si", 0.6667, 0.8333, 0.3686], ["Si", 0.5, 1.0, 0.3686], ["Si", 0.6667, 0.3333, 0.3686], ["Si", 0.8333, 0.6667, 0.3686], ["Si", 0.8333, 0.1667, 0.3686], ["C", 0.1667, 0.6667, 0.3551], ["C", 0.3333, 0.0, 0.3551], ["C", 0.1667, 0.1667, 0.3551], ["C", 0.3333, 0.5, 0.3551], ["C", 0.5, 0.8333, 0.3551], ["C", 0.5, 0.3333, 0.3551], ["C", 0.6667, 0.6667, 0.3551], ["C", 0.8333, 0.0, 0.3551], ["C", 0.6667, 0.1667, 0.3551], ["C", 0.8333, 0.5, 0.3551], ["C", 0.0, 0.8333, 0.3551], ["C", 0.0, 0.3333, 0.3551], ["H", 0.1667, 0.6667, 0.3324], ["H", 0.3333, 0.0, 0.3324], ["H", 0.1667, 0.1667, 0.3324], ["H", 0.3333, 0.5, 0.3324], ["H", 0.5, 0.8333, 0.3324], ["H", 0.5, 0.3333, 0.3324], ["H", 0.6667, 0.6667, 0.3324], ["H", 0.8333, 0.0, 0.3324], ["H", 0.6667, 0.1667, 0.3324], ["H", 0.8333, 0.5, 0.3324], ["H", 0.0, 0.8333, 0.3324], ["H", 0.0, 0.3333, 0.3324], ["Si", 0.0019, 0.5021, 0.0], ["Si", 0.1633, 0.8365, 0.0031], ["Si", 0.9975, 0.0023, 0.0001], ["Si", 0.1696, 0.3383, 0.0001], ["Si", 0.3304, 0.6722, 0.0018], ["Si", 0.3325, 0.1695, 0.9991], ["Si", 0.5076, 0.5071, 0.0003], ["Si", 0.6614, 0.8321, 0.0012], ["Si", 0.4967, 0.0014, 0.9986], ["Si", 0.6685, 0.3424, 0.9964], ["Si", 0.8394, 0.6706, 0.9996], ["Si", 0.8276, 0.1649, 0.9967], ["C", 0.1647, 0.6687, 0.0152], ["C", 0.3338, 0.004, 0.0134], ["C", 0.1669, 0.1706, 0.0134], ["C", 0.3362, 0.5055, 0.0128], ["C", 0.4973, 0.8375, 0.0141], ["C", 0.5012, 0.3365, 0.0121], ["C", 0.6717, 0.6704, 0.014], ["C", 0.8294, 0.0014, 0.0126], ["C", 0.6641, 0.1708, 0.0107], ["C", 0.8338, 0.5009, 0.0129], ["C", 0.9985, 0.8376, 0.0146], ["C", 0.9984, 0.332, 0.0119], ["Si", 0.1661, 0.6667, 0.0544], ["Si", 0.3341, 0.0012, 0.0535], ["Si", 0.1668, 0.1673, 0.0534], ["Si", 0.3339, 0.5008, 0.0535], ["Si", 0.4995, 0.8346, 0.0538], ["Si", 0.5008, 0.3338, 0.0528], ["Si", 0.6681, 0.6673, 0.0537], ["Si", 0.8327, 0.0006, 0.053], ["Si", 0.6663, 0.1679, 0.0522], ["Si", 0.8328, 0.4996, 0.053], ["Si", 0.9991, 0.8338, 0.054], ["Si", 0.9991, 0.3323, 0.0528], ["C", 0.1667, 0.5, 0.0668], ["C", 0.3333, 0.8333, 0.0668], ["C", 0.1667, 1.0, 0.0668], ["C", 0.3333, 0.3333, 0.0668], ["C", 0.5, 0.6667, 0.0668], ["C", 0.5, 0.1667, 0.0668], ["C", 0.6667, 0.5, 0.0668], ["C", 0.8333, 0.8333, 0.0668], ["C", 0.6667, 1.0, 0.0668], ["C", 0.8333, 0.3333, 0.0668], ["C", 0.0, 0.6667, 0.0668], ["C", 0.0, 0.1667, 0.0668], ["Si", 0.1667, 0.5, 0.1071], ["Si", 0.3333, 0.8333, 0.1071], ["Si", 0.1667, 1.0, 0.1071], ["Si", 0.3333, 0.3333, 0.1071], ["Si", 0.5, 0.6667, 0.1071], ["Si", 0.5, 0.1667, 0.1071], ["Si", 0.6667, 0.5, 0.1071], ["Si", 0.8333, 0.8333, 0.1071], ["Si", 0.6667, 1.0, 0.1071], ["Si", 0.8333, 0.3333, 0.1071], ["Si", 0.0, 0.6667, 0.1071], ["Si", 0.0, 0.1667, 0.1071], ["C", 0.1667, 0.6667, 0.1205], ["C", 0.3333, 0.0, 0.1205], ["C", 0.1667, 0.1667, 0.1205], ["C", 0.3333, 0.5, 0.1205], ["C", 0.5, 0.8333, 0.1205], ["C", 0.5, 0.3333, 0.1205], ["C", 0.6667, 0.6667, 0.1205], ["C", 0.8333, 0.0, 0.1205], ["C", 0.6667, 0.1667, 0.1205], ["C", 0.8333, 0.5, 0.1205], ["C", 0.0, 0.8333, 0.1205], ["C", 0.0, 0.3333, 0.1205], ["Si", 0.1667, 0.6667, 0.1606], ["Si", 0.3333, 0.0, 0.1606], ["Si", 0.1667, 0.1667, 0.1606], ["Si", 0.3333, 0.5, 0.1606], ["Si", 0.5, 0.8333, 0.1606], ["Si", 0.5, 0.3333, 0.1606], ["Si", 0.6667, 0.6667, 0.1606], ["Si", 0.8333, 0.0, 0.1606], ["Si", 0.6667, 0.1667, 0.1606], ["Si", 0.8333, 0.5, 0.1606], ["Si", 0.0, 0.8333, 0.1606], ["Si", 0.0, 0.3333, 0.1606], ["C", 1.0, 0.5, 0.1739], ["C", 0.1667, 0.8333, 0.1739], ["C", 0.0, 0.0, 0.1739], ["C", 0.1667, 0.3333, 0.1739], ["C", 0.3333, 0.6667, 0.1739], ["C", 0.3333, 0.1667, 0.1739], ["C", 0.5, 0.5, 0.1739], ["C", 0.6667, 0.8333, 0.1739], ["C", 0.5, 1.0, 0.1739], ["C", 0.6667, 0.3333, 0.1739], ["C", 0.8333, 0.6667, 0.1739], ["C", 0.8333, 0.1667, 0.1739], ["Si", 1.0, 0.5, 0.2142], ["Si", 0.1667, 0.8333, 0.2142], ["Si", 0.0, 0.0, 0.2142], ["Si", 0.1667, 0.3333, 0.2142], ["Si", 0.3333, 0.6667, 0.2142], ["Si", 0.3333, 0.1667, 0.2142], ["Si", 0.5, 0.5, 0.2142], ["Si", 0.6667, 0.8333, 0.2142], ["Si", 0.5, 1.0, 0.2142], ["Si", 0.6667, 0.3333, 0.2142], ["Si", 0.8333, 0.6667, 0.2142], ["Si", 0.8333, 0.1667, 0.2142], ["C", 0.1667, 0.6667, 0.2276], ["C", 0.3333, 0.0, 0.2276], ["C", 0.1667, 0.1667, 0.2276], ["C", 0.3333, 0.5, 0.2276], ["C", 0.5, 0.8333, 0.2276], ["C", 0.5, 0.3333, 0.2276], ["C", 0.6667, 0.6667, 0.2276], ["C", 0.8333, 0.0, 0.2276], ["C", 0.6667, 0.1667, 0.2276], ["C", 0.8333, 0.5, 0.2276], ["C", 0.0, 0.8333, 0.2276], ["C", 0.0, 0.3333, 0.2276], ["H", 0.1667, 0.6667, 0.2503], ["H", 0.3333, 0.0, 0.2503], ["H", 0.1667, 0.1667, 0.2503], ["H", 0.3333, 0.5, 0.2503], ["H", 0.5, 0.8333, 0.2503], ["H", 0.5, 0.3333, 0.2503], ["H", 0.6667, 0.6667, 0.2503], ["H", 0.8333, 0.0, 0.2503], ["H", 0.6667, 0.1667, 0.2503], ["H", 0.8333, 0.5, 0.2503], ["H", 0.0, 0.8333, 0.2503], ["H", 0.0, 0.3333, 0.2503], ["O", 0.9631, 0.6435, 0.6635], ["O", 0.6818, 0.9708, 0.7209], ["O", 0.6182, 0.4625, 0.9084], ["O", 0.8089, 0.0131, 0.6628], ["O", 0.2951, 0.3767, 0.6683], ["O", 0.4627, 0.9008, 0.6657], ["O", 0.1862, 0.6317, 0.8173], ["O", 0.8135, 0.1567, 0.9624], ["O", 0.8622, 0.7635, 0.8143], ["Si", 0.7194, 0.8426, 0.9], ["Ga", 0.8018, 0.6099, 0.6837], ["O", 0.9716, 0.0049, 0.6176], ["Si", 0.6097, 0.5426, 0.878], ["O", 0.1655, 0.7517, 0.9211], ["O", 0.9721, 0.3514, 0.8172], ["Ga", 0.9979, 0.6529, 0.9463], ["O", 0.3237, 0.1684, 0.9645], ["Ga", 0.2069, 0.6732, 0.8886], ["Si", 0.2418, 0.6197, 0.7033], ["O", 0.4809, 0.9855, 0.9631], ["O", 0.3673, 0.6944, 0.6196], ["O", 0.3011, 0.9709, 0.8205], ["Ga", 0.4537, 0.085, 0.797], ["Si", 0.4126, 0.7413, 0.6525], ["Ga", 0.8601, 0.0781, 0.6975], ["O", 0.5623, 0.1278, 0.7152], ["O", 0.6639, 0.3244, 0.6168], ["O", 0.0734, 0.7465, 0.7725], ["O", 0.8822, 0.9642, 0.8889], ["Ga", 0.1616, 0.4126, 0.6521], ["O", 0.323, 0.8322, 0.8701], ["Ga", 0.5033, 0.9415, 0.7029], ["O", 0.2817, 0.1114, 0.8706], ["O", 0.5936, 0.6775, 0.7243], ["Ga", 0.2361, 0.9358, 0.8596], ["O", 0.856, 0.049, 0.8179], ["O", 0.1871, 0.3456, 0.9642], ["O", 0.7112, 0.5543, 0.7704], ["Ga", 0.8818, 0.716, 0.7788], ["O", 0.7316, 0.7483, 0.9263], ["O", 0.5229, 0.2754, 0.79], ["O", 0.8728, 0.2498, 0.712], ["Ga", 0.0338, 0.2009, 0.8258], ["O", 0.5146, 0.6899, 0.6687], ["O", 0.1292, 0.1798, 0.9135], ["Si", 0.9907, 0.662, 0.6302], ["O", 0.6415, 0.9322, 0.9104], ["O", 0.4983, 0.4894, 0.6183], ["O", 0.4454, 0.6175, 0.9255], ["Ga", 0.3998, 0.3408, 0.6433], ["O", 0.758, 0.5774, 0.8607], ["Ga", 0.712, 0.1041, 0.9289], ["O", 0.4612, 0.4351, 0.8621], ["O", 0.6408, 0.1033, 0.8063], ["Si", 0.9767, 0.9028, 0.7204], ["O", 0.0027, 0.0118, 0.9658], ["Si", 0.0344, 0.5166, 0.8315], ["Si", 0.6183, 0.3847, 0.7643], ["Ga", 0.2157, 0.7979, 0.8015], ["O", 0.9031, 0.5434, 0.8211], ["O", 0.1374, 0.8079, 0.6182], ["O", 0.8575, 0.6718, 0.9653], ["O", 0.0717, 0.5336, 0.7119], ["Si", 0.8275, 0.0084, 0.6296], ["O", 0.7502, 0.3373, 0.7608], ["Ga", 0.2991, 0.2671, 0.8527], ["O", 0.8727, 0.4924, 0.9189], ["O", 0.0027, 0.5252, 0.6168], ["O", 0.9855, 0.3654, 0.6658], ["O", 0.0467, 0.7784, 0.8532], ["Ga", 0.5148, 0.1621, 0.6335], ["O", 0.3368, 0.5452, 0.7105], ["Ga", 0.2168, 0.8488, 0.7442], ["O", 0.6867, 0.862, 0.6167], ["Si", 0.8891, 0.6768, 0.8394], ["O", 0.071, 0.2244, 0.8642], ["O", 0.672, 0.3649, 0.9615], ["O", 0.0192, 0.5129, 0.9658], ["O", 0.5006, 0.0061, 0.6163], ["O", 0.6276, 0.8085, 0.9674], ["Ga", 0.6922, 0.828, 0.7463], ["O", 0.2173, 0.2566, 0.8177], ["Ga", 0.8076, 0.2928, 0.7952], ["O", 0.5288, 0.3469, 0.7352], ["Ga", 0.1623, 0.1567, 0.9492], ["O", 0.3607, 0.9227, 0.7713], ["O", 0.9991, 0.0609, 0.7142], ["Ga", 0.5716, 0.3098, 0.7002], ["O", 0.4811, 0.2388, 0.6657], ["Si", 0.5867, 0.673, 0.9458], ["O", 0.165, 0.347, 0.6172], ["O", 0.1567, 0.8312, 0.9685], ["Ga", 0.2679, 0.5143, 0.9418], ["Ga", 0.3109, 0.8393, 0.9488], ["O", 0.2476, 0.6293, 0.6676], ["O", 0.8508, 0.6654, 0.6165], ["Ga", 0.724, 0.1715, 0.7386], ["Si", 0.6923, 0.3844, 0.9265], ["O", 0.5312, 0.5279, 0.9659], ["O", 0.1622, 0.505, 0.9103], ["O", 0.8314, 0.1511, 0.6157], ["O", 0.8651, 0.7865, 0.6981], ["O", 0.7889, 0.4281, 0.6962], ["Si", 0.9943, 0.1363, 0.8931], ["O", 0.1335, 0.9162, 0.7212], ["O", 0.0415, 0.5112, 0.8662], ["O", 0.3492, 0.1775, 0.618], ["O", 0.6302, 0.7082, 0.8778], ["O", 0.8817, 0.8502, 0.7515], ["Si", 0.502, 0.5926, 0.6969], ["Si", 0.9321, 0.4046, 0.6944], ["O", 0.3152, 0.6753, 0.9665], ["O", 0.6406, 0.8672, 0.7804], ["O", 0.3165, 0.7851, 0.7178], ["O", 0.8223, 0.1473, 0.7697], ["Si", 0.7357, 0.0216, 0.795], ["Ga", 0.9658, 0.404, 0.9016], ["O", 0.5931, 0.5088, 0.6854], ["O", 0.654, 0.2274, 0.9148], ["O", 0.8952, 0.2099, 0.9042]]}, "structure_after_r2scan": {"lattice_angstrom": [[9.228, 5.328, 0.0], [-9.228, 5.328, 0.0], [0.0, 0.0, 47.029]], "sites_fractional": [["Si", 0.0008, 0.5007, 0.5819], ["Si", 0.1646, 0.8307, 0.5833], ["Si", 0.9976, 0.0001, 0.5826], ["Si", 0.1681, 0.3358, 0.5838], ["Si", 0.3398, 0.6696, 0.5834], ["Si", 0.3364, 0.17, 0.5832], ["Si", 0.502, 0.4982, 0.5835], ["Si", 0.6692, 0.8351, 0.5816], ["Si", 0.5013, 0.9981, 0.5813], ["Si", 0.6671, 0.332, 0.5828], ["Si", 0.8338, 0.6658, 0.5821], ["Si", 0.8326, 0.165, 0.5815], ["C", 0.171, 0.6675, 0.5698], ["C", 0.3317, 0.9993, 0.5704], ["C", 0.1676, 0.1676, 0.5708], ["C", 0.3354, 0.5013, 0.5703], ["C", 0.5018, 0.8328, 0.5689], ["C", 0.5013, 0.3334, 0.569], ["C", 0.6674, 0.6665, 0.57], ["C", 0.8343, 0.0004, 0.5677], ["C", 0.6674, 0.1665, 0.5687], ["C", 0.8331, 0.4989, 0.569], ["C", 0.0007, 0.8346, 0.5695], ["C", 0.0007, 0.3339, 0.57], ["Si", 0.1679, 0.6669, 0.5294], ["Si", 0.3323, 0.9997, 0.5295], ["Si", 0.1669, 0.1669, 0.5298], ["Si", 0.3336, 0.5003, 0.5297], ["Si", 0.5001, 0.8329, 0.5289], ["Si", 0.5002, 0.3334, 0.5292], ["Si", 0.6667, 0.6663, 0.5294], ["Si", 0.8334, 0.9999, 0.5285], ["Si", 0.6669, 0.1668, 0.5289], ["Si", 0.8327, 0.4993, 0.5291], ["Si", 0.0002, 0.8338, 0.5293], ["Si", 0.0002, 0.3335, 0.5294], ["C", 0.1667, 0.5, 0.5159], ["C", 0.3333, 0.8333, 0.5159], ["C", 0.1667, 1.0, 0.5159], ["C", 0.3333, 0.3333, 0.5159], ["C", 0.5, 0.6667, 0.5159], ["C", 0.5, 0.1667, 0.5159], ["C", 0.6667, 0.5, 0.5159], ["C", 0.8333, 0.8333, 0.5159], ["C", 0.6667, 1.0, 0.5159], ["C", 0.8333, 0.3333, 0.5159], ["C", 0.0, 0.6667, 0.5159], ["C", 0.0, 0.1667, 0.5159], ["Si", 0.1667, 0.5, 0.4756], ["Si", 0.3333, 0.8333, 0.4756], ["Si", 0.1667, 1.0, 0.4756], ["Si", 0.3333, 0.3333, 0.4756], ["Si", 0.5, 0.6667, 0.4756], ["Si", 0.5, 0.1667, 0.4756], ["Si", 0.6667, 0.5, 0.4756], ["Si", 0.8333, 0.8333, 0.4756], ["Si", 0.6667, 1.0, 0.4756], ["Si", 0.8333, 0.3333, 0.4756], ["Si", 0.0, 0.6667, 0.4756], ["Si", 0.0, 0.1667, 0.4756], ["C", 0.1667, 0.6667, 0.4622], ["C", 0.3333, 0.0, 0.4622], ["C", 0.1667, 0.1667, 0.4622], ["C", 0.3333, 0.5, 0.4622], ["C", 0.5, 0.8333, 0.4622], ["C", 0.5, 0.3333, 0.4622], ["C", 0.6667, 0.6667, 0.4622], ["C", 0.8333, 0.0, 0.4622], ["C", 0.6667, 0.1667, 0.4622], ["C", 0.8333, 0.5, 0.4622], ["C", 0.0, 0.8333, 0.4622], ["C", 0.0, 0.3333, 0.4622], ["Si", 0.1667, 0.6667, 0.4221], ["Si", 0.3333, 0.0, 0.4221], ["Si", 0.1667, 0.1667, 0.4221], ["Si", 0.3333, 0.5, 0.4221], ["Si", 0.5, 0.8333, 0.4221], ["Si", 0.5, 0.3333, 0.4221], ["Si", 0.6667, 0.6667, 0.4221], ["Si", 0.8333, 0.0, 0.4221], ["Si", 0.6667, 0.1667, 0.4221], ["Si", 0.8333, 0.5, 0.4221], ["Si", 0.0, 0.8333, 0.4221], ["Si", 0.0, 0.3333, 0.4221], ["C", 1.0, 0.5, 0.4088], ["C", 0.1667, 0.8333, 0.4088], ["C", 0.0, 0.0, 0.4088], ["C", 0.1667, 0.3333, 0.4088], ["C", 0.3333, 0.6667, 0.4088], ["C", 0.3333, 0.1667, 0.4088], ["C", 0.5, 0.5, 0.4088], ["C", 0.6667, 0.8333, 0.4088], ["C", 0.5, 1.0, 0.4088], ["C", 0.6667, 0.3333, 0.4088], ["C", 0.8333, 0.6667, 0.4088], ["C", 0.8333, 0.1667, 0.4088], ["Si", 1.0, 0.5, 0.3686], ["Si", 0.1667, 0.8333, 0.3686], ["Si", 0.0, 0.0, 0.3686], ["Si", 0.1667, 0.3333, 0.3686], ["Si", 0.3333, 0.6667, 0.3686], ["Si", 0.3333, 0.1667, 0.3686], ["Si", 0.5, 0.5, 0.3686], ["Si", 0.6667, 0.8333, 0.3686], ["Si", 0.5, 1.0, 0.3686], ["Si", 0.6667, 0.3333, 0.3686], ["Si", 0.8333, 0.6667, 0.3686], ["Si", 0.8333, 0.1667, 0.3686], ["C", 0.1667, 0.6667, 0.3551], ["C", 0.3333, 0.0, 0.3551], ["C", 0.1667, 0.1667, 0.3551], ["C", 0.3333, 0.5, 0.3551], ["C", 0.5, 0.8333, 0.3551], ["C", 0.5, 0.3333, 0.3551], ["C", 0.6667, 0.6667, 0.3551], ["C", 0.8333, 0.0, 0.3551], ["C", 0.6667, 0.1667, 0.3551], ["C", 0.8333, 0.5, 0.3551], ["C", 0.0, 0.8333, 0.3551], ["C", 0.0, 0.3333, 0.3551], ["H", 0.1667, 0.6667, 0.3324], ["H", 0.3333, 0.0, 0.3324], ["H", 0.1667, 0.1667, 0.3324], ["H", 0.3333, 0.5, 0.3324], ["H", 0.5, 0.8333, 0.3324], ["H", 0.5, 0.3333, 0.3324], ["H", 0.6667, 0.6667, 0.3324], ["H", 0.8333, 0.0, 0.3324], ["H", 0.6667, 0.1667, 0.3324], ["H", 0.8333, 0.5, 0.3324], ["H", 0.0, 0.8333, 0.3324], ["H", 0.0, 0.3333, 0.3324], ["Si", 0.0009, 0.4981, 0.0004], ["Si", 0.1625, 0.8333, 0.0028], ["Si", 0.9962, 0.9985, 0.0004], ["Si", 0.1677, 0.3332, 0.0006], ["Si", 0.3293, 0.668, 0.0023], ["Si", 0.3319, 0.1661, 0.9994], ["Si", 0.5058, 0.5027, 0.0008], ["Si", 0.6607, 0.828, 0.0012], ["Si", 0.4964, 0.9975, 0.9985], ["Si", 0.6671, 0.3374, 0.9971], ["Si", 0.8387, 0.6665, 0.9996], ["Si", 0.8268, 0.1608, 0.9972], ["C", 0.1638, 0.666, 0.0152], ["C", 0.3333, 0.0005, 0.0131], ["C", 0.166, 0.1667, 0.0136], ["C", 0.3347, 0.5015, 0.013], ["C", 0.4972, 0.8341, 0.014], ["C", 0.5002, 0.3329, 0.0123], ["C", 0.6708, 0.6671, 0.014], ["C", 0.8282, 0.9975, 0.0127], ["C", 0.6634, 0.1672, 0.0108], ["C", 0.8328, 0.4972, 0.013], ["C", 0.998, 0.8343, 0.0144], ["C", 0.9974, 0.3284, 0.012], ["Si", 0.1659, 0.6664, 0.0544], ["Si", 0.334, 0.0005, 0.0534], ["Si", 0.1665, 0.1666, 0.0535], ["Si", 0.3336, 0.5001, 0.0536], ["Si", 0.4994, 0.8341, 0.0538], ["Si", 0.5005, 0.3331, 0.053], ["Si", 0.6683, 0.6669, 0.0537], ["Si", 0.8323, 0.9997, 0.0531], ["Si", 0.6659, 0.1668, 0.0523], ["Si", 0.8327, 0.499, 0.0531], ["Si", 0.999, 0.8333, 0.0539], ["Si", 0.9988, 0.3316, 0.0529], ["C", 0.1667, 0.5, 0.0668], ["C", 0.3333, 0.8333, 0.0668], ["C", 0.1667, 1.0, 0.0668], ["C", 0.3333, 0.3333, 0.0668], ["C", 0.5, 0.6667, 0.0668], ["C", 0.5, 0.1667, 0.0668], ["C", 0.6667, 0.5, 0.0668], ["C", 0.8333, 0.8333, 0.0668], ["C", 0.6667, 1.0, 0.0668], ["C", 0.8333, 0.3333, 0.0668], ["C", 0.0, 0.6667, 0.0668], ["C", 0.0, 0.1667, 0.0668], ["Si", 0.1667, 0.5, 0.1071], ["Si", 0.3333, 0.8333, 0.1071], ["Si", 0.1667, 1.0, 0.1071], ["Si", 0.3333, 0.3333, 0.1071], ["Si", 0.5, 0.6667, 0.1071], ["Si", 0.5, 0.1667, 0.1071], ["Si", 0.6667, 0.5, 0.1071], ["Si", 0.8333, 0.8333, 0.1071], ["Si", 0.6667, 1.0, 0.1071], ["Si", 0.8333, 0.3333, 0.1071], ["Si", 0.0, 0.6667, 0.1071], ["Si", 0.0, 0.1667, 0.1071], ["C", 0.1667, 0.6667, 0.1205], ["C", 0.3333, 0.0, 0.1205], ["C", 0.1667, 0.1667, 0.1205], ["C", 0.3333, 0.5, 0.1205], ["C", 0.5, 0.8333, 0.1205], ["C", 0.5, 0.3333, 0.1205], ["C", 0.6667, 0.6667, 0.1205], ["C", 0.8333, 0.0, 0.1205], ["C", 0.6667, 0.1667, 0.1205], ["C", 0.8333, 0.5, 0.1205], ["C", 0.0, 0.8333, 0.1205], ["C", 0.0, 0.3333, 0.1205], ["Si", 0.1667, 0.6667, 0.1606], ["Si", 0.3333, 0.0, 0.1606], ["Si", 0.1667, 0.1667, 0.1606], ["Si", 0.3333, 0.5, 0.1606], ["Si", 0.5, 0.8333, 0.1606], ["Si", 0.5, 0.3333, 0.1606], ["Si", 0.6667, 0.6667, 0.1606], ["Si", 0.8333, 0.0, 0.1606], ["Si", 0.6667, 0.1667, 0.1606], ["Si", 0.8333, 0.5, 0.1606], ["Si", 0.0, 0.8333, 0.1606], ["Si", 0.0, 0.3333, 0.1606], ["C", 1.0, 0.5, 0.1739], ["C", 0.1667, 0.8333, 0.1739], ["C", 0.0, 0.0, 0.1739], ["C", 0.1667, 0.3333, 0.1739], ["C", 0.3333, 0.6667, 0.1739], ["C", 0.3333, 0.1667, 0.1739], ["C", 0.5, 0.5, 0.1739], ["C", 0.6667, 0.8333, 0.1739], ["C", 0.5, 1.0, 0.1739], ["C", 0.6667, 0.3333, 0.1739], ["C", 0.8333, 0.6667, 0.1739], ["C", 0.8333, 0.1667, 0.1739], ["Si", 1.0, 0.5, 0.2142], ["Si", 0.1667, 0.8333, 0.2142], ["Si", 0.0, 0.0, 0.2142], ["Si", 0.1667, 0.3333, 0.2142], ["Si", 0.3333, 0.6667, 0.2142], ["Si", 0.3333, 0.1667, 0.2142], ["Si", 0.5, 0.5, 0.2142], ["Si", 0.6667, 0.8333, 0.2142], ["Si", 0.5, 1.0, 0.2142], ["Si", 0.6667, 0.3333, 0.2142], ["Si", 0.8333, 0.6667, 0.2142], ["Si", 0.8333, 0.1667, 0.2142], ["C", 0.1667, 0.6667, 0.2276], ["C", 0.3333, 0.0, 0.2276], ["C", 0.1667, 0.1667, 0.2276], ["C", 0.3333, 0.5, 0.2276], ["C", 0.5, 0.8333, 0.2276], ["C", 0.5, 0.3333, 0.2276], ["C", 0.6667, 0.6667, 0.2276], ["C", 0.8333, 0.0, 0.2276], ["C", 0.6667, 0.1667, 0.2276], ["C", 0.8333, 0.5, 0.2276], ["C", 0.0, 0.8333, 0.2276], ["C", 0.0, 0.3333, 0.2276], ["H", 0.1667, 0.6667, 0.2503], ["H", 0.3333, 0.0, 0.2503], ["H", 0.1667, 0.1667, 0.2503], ["H", 0.3333, 0.5, 0.2503], ["H", 0.5, 0.8333, 0.2503], ["H", 0.5, 0.3333, 0.2503], ["H", 0.6667, 0.6667, 0.2503], ["H", 0.8333, 0.0, 0.2503], ["H", 0.6667, 0.1667, 0.2503], ["H", 0.8333, 0.5, 0.2503], ["H", 0.0, 0.8333, 0.2503], ["H", 0.0, 0.3333, 0.2503], ["O", 0.965, 0.6327, 0.6633], ["O", 0.6738, 0.9285, 0.7198], ["O", 0.6109, 0.4413, 0.909], ["O", 0.8083, 0.9986, 0.6626], ["O", 0.3373, 0.3959, 0.6689], ["O", 0.4531, 0.8849, 0.6651], ["O", 0.1699, 0.582, 0.8174], ["O", 0.8126, 0.1492, 0.9628], ["O", 0.8613, 0.7299, 0.8142], ["Si", 0.7107, 0.8208, 0.8998], ["Ga", 0.7956, 0.585, 0.681], ["O", 0.9704, 0.9981, 0.6175], ["Si", 0.5968, 0.5157, 0.8785], ["O", 0.1659, 0.7362, 0.9209], ["O", 0.9527, 0.3046, 0.8185], ["Ga", 0.9968, 0.6444, 0.9466], ["O", 0.3232, 0.1637, 0.9648], ["Ga", 0.196, 0.6437, 0.8893], ["Si", 0.2303, 0.5966, 0.7025], ["O", 0.4826, 0.9792, 0.9625], ["O", 0.3625, 0.6827, 0.6189], ["O", 0.2865, 0.9249, 0.8197], ["Ga", 0.4414, 0.0361, 0.7965], ["Si", 0.4075, 0.7282, 0.6515], ["Ga", 0.8591, 0.0455, 0.6977], ["O", 0.5603, 0.0925, 0.7157], ["O", 0.6573, 0.3178, 0.6176], ["O", 0.0636, 0.7021, 0.7727], ["O", 0.874, 0.9398, 0.8886], ["Ga", 0.1788, 0.4063, 0.6526], ["O", 0.3106, 0.7928, 0.8682], ["Ga", 0.5004, 0.9087, 0.702], ["O", 0.2772, 0.077, 0.8694], ["O", 0.5713, 0.6152, 0.7205], ["Ga", 0.2236, 0.8982, 0.859], ["O", 0.8447, 0.0019, 0.8167], ["O", 0.1847, 0.3364, 0.9645], ["O", 0.703, 0.5076, 0.7729], ["Ga", 0.8729, 0.6735, 0.779], ["O", 0.7247, 0.7305, 0.9265], ["O", 0.5087, 0.224, 0.788], ["O", 0.8687, 0.2185, 0.7121], ["Ga", 0.0212, 0.1536, 0.8258], ["O", 0.5073, 0.6792, 0.6691], ["O", 0.1261, 0.154, 0.9131], ["Si", 0.9923, 0.6571, 0.63], ["O", 0.6358, 0.9137, 0.9103], ["O", 0.5087, 0.4965, 0.6179], ["O", 0.4401, 0.6088, 0.926], ["Ga", 0.452, 0.3555, 0.6442], ["O", 0.7403, 0.5447, 0.8601], ["Ga", 0.7013, 0.0805, 0.9308], ["O", 0.4442, 0.4044, 0.8639], ["O", 0.6285, 0.0505, 0.8045], ["Si", 0.9649, 0.8648, 0.7212], ["O", 0.0007, 0.0071, 0.9661], ["Si", 0.0189, 0.4722, 0.8326], ["Si", 0.6132, 0.3414, 0.7642], ["Ga", 0.2064, 0.7496, 0.8015], ["O", 0.8923, 0.5062, 0.823], ["O", 0.1383, 0.8035, 0.6183], ["O", 0.8574, 0.6652, 0.9653], ["O", 0.0612, 0.5126, 0.712], ["Si", 0.8259, 1.0, 0.6292], ["O", 0.7447, 0.2927, 0.7615], ["Ga", 0.2854, 0.2337, 0.8537], ["O", 0.8694, 0.4774, 0.9194], ["O", 0.0017, 0.5191, 0.6168], ["O", 0.0013, 0.3395, 0.668], ["O", 0.0315, 0.7413, 0.8558], ["Ga", 0.5109, 0.1449, 0.6325], ["O", 0.317, 0.5162, 0.71], ["Ga", 0.2061, 0.8093, 0.7447], ["O", 0.6843, 0.8549, 0.6165], ["Si", 0.8785, 0.6406, 0.8402], ["O", 0.0653, 0.1909, 0.8638], ["O", 0.669, 0.3545, 0.9619], ["O", 0.0191, 0.5064, 0.9661], ["O", 0.4993, 0.9918, 0.6158], ["O", 0.627, 0.8024, 0.9673], ["Ga", 0.6692, 0.7654, 0.7428], ["O", 0.2055, 0.2131, 0.8177], ["Ga", 0.7973, 0.2377, 0.7947], ["O", 0.5375, 0.319, 0.7337], ["Ga", 0.1612, 0.1498, 0.9497], ["O", 0.3511, 0.8733, 0.7714], ["O", 0.9902, 0.0255, 0.7167], ["Ga", 0.5796, 0.2739, 0.6998], ["O", 0.4842, 0.2127, 0.6663], ["Si", 0.5815, 0.6638, 0.9463], ["O", 0.171, 0.3379, 0.6182], ["O", 0.1567, 0.826, 0.9679], ["Ga", 0.2648, 0.5061, 0.9432], ["Ga", 0.3099, 0.8304, 0.9489], ["O", 0.2415, 0.6106, 0.6667], ["O", 0.8519, 0.6615, 0.6168], ["Ga", 0.7197, 0.1293, 0.7384], ["Si", 0.6896, 0.3687, 0.9273], ["O", 0.5273, 0.5202, 0.9663], ["O", 0.1526, 0.4817, 0.9119], ["O", 0.8291, 0.1441, 0.6162], ["O", 0.8542, 0.7569, 0.6978], ["O", 0.7884, 0.3982, 0.6938], ["Si", 0.9883, 0.1111, 0.8936], ["O", 0.1207, 0.8777, 0.7229], ["O", 0.0307, 0.4721, 0.867], ["O", 0.3576, 0.1806, 0.6188], ["O", 0.6209, 0.683, 0.8781], ["O", 0.8629, 0.7989, 0.751], ["Si", 0.4716, 0.544, 0.6916], ["Si", 0.9308, 0.3741, 0.6946], ["O", 0.3142, 0.6693, 0.9668], ["O", 0.6309, 0.8162, 0.7776], ["O", 0.3102, 0.7606, 0.7169], ["O", 0.8151, 0.0998, 0.7688], ["Si", 0.7248, 0.9681, 0.7931], ["Ga", 0.9549, 0.3777, 0.9038], ["O", 0.5923, 0.4844, 0.6784], ["O", 0.6574, 0.213, 0.9155], ["O", 0.8918, 0.1855, 0.9048]]}, "definitions": "The barrier for holes is the channel's valence edge less the insulator's, and that for electrons is the insulator's conduction edge less the channel's. By our own rule, the glass's valence edge passes over one filled level for every 20 anions, which in oxides usually puts it 0.2 to 0.7 eV under the highest, and with nitrogen can put it further. Its conduction edge passes over up to as many empty levels that are spread over fewer than ten atoms.", "run_times": ["r²SCAN and HSE06 on the channel's crystal (8 atoms): 8 s on 16 vCPUs (Intel Xeon).", "melt, quench and vibrations of the glass with PET-MAD, 6 runs (116 atoms): 2,761 to 3,453 s each on 4 vCPUs (AMD EPYC).", "r²SCAN relaxation of the glass in the DFT code, 6 runs (116 atoms): 217 to 787 s each on 16 vCPUs (AMD EPYC, Intel Xeon).", "levels of the glass in the DFT code, once with HSE06 and twice with dielectric-dependent PBE0, 6 runs (116 atoms): 516 to 884 s each on 16 vCPUs (AMD EPYC, Intel Xeon).", "melt and quench of the insulator on the channel with PET-MAD, 10 runs (288 atoms): 755 to 1,846 s each on 16 vCPUs (AMD EPYC, Intel Xeon).", "r²SCAN relaxation of the stack in the DFT code, 10 runs (384 atoms): 167 to 517 s each on 16 vCPUs (AMD EPYC, Intel Xeon)."]}